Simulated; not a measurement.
{"film": "Ru", "face": "Ru(0001)", "precursor": "Ru3(CO)12", "co_reactants": ["H2"], "about": "A calculated cycle of thermal atomic layer deposition (ALD), in growth on one face of the film itself, so it says nothing of nucleation on another material. Its values are calculated, and use a measurement only where they say so. The precursor and the process may never have been tried, and volatility wasn't calculated. * marks an adsorbed species, (g) a gas and (s) a solid. Formulas show which atoms are joined, and no multiple bonds.", "caveat": "In rev-vdW-DF2's tests of this slab with Cl, CO and an adatom, a finer k-mesh than the energies' moved an energy of adsorption by up to 0.01 eV (0.5%), a wider cell (where the site was the same) by 0.01 eV (0.6%), and more held layers by 0.07 eV (3.3%), where the percentages are of those energies' mean size.", "series": ["Thermal ALD on Ru(0001) with H2, in which the metal's precursor changes", "Thermal ALD on Ru(0001) from Ru3(CO)12, in which the co-reactant changes", "Thermal ALD from Ru3(CO)12 and H2, in which the film or its face changes"], "conditions": "Ru3(CO)12 at 10 Pa for 2 s, then H2 at 100 Pa for 10 s, each followed by 5 s in vacuum. Single Ru(CO)4 units are in equilibrium with larger molecules, which are taken to land as such units with no barrier.", "method": {"slab": "The slab was cut from the crystal at rev-vdW-DF2's lattice (a = 2.711, c = 4.276 Å), and is 6.4 Å thick, with its lowest 50% of atoms held.", "dft": "Plane-wave PAW DFT in our DFT code. Each adsorbed fragment and each step was calculated alone on a slab about 11 to 14 Å wide. Learned potentials proposed poses and paths, and rev-vdW-DF2 gave the structures and the adsorbates' harmonic vibrations. r²SCAN+rVV10, optB88-vdW and RPBE are single points on those. optB88-vdW is close kin to rev-vdW-DF2, so their agreement shows little. RPBE has no dispersion, and can leave a molecule unbound on those structures, which acts as a false barrier to its landing, so its kinetics means little for bulky precursors.", "network": "The steps were listed by rule: the loss of each ligand, the scissions of small fragments, chosen transfers of H and of ligands, and the ways to volatile products. A step outside that list may be faster. A metal complex or silane that any of our cycles doses is taken only in the pose in which it lands, even where a step makes it on the face. Some have a form that is lower by 0.2 to about 2 eV, so such a step can be far too slow. No step here joins C* to C2*, which can matter. ", "rates": "Harmonic transition-state theory, on the adsorbates' own modes less a saddle's lowest, with those under 50 cm⁻¹ raised to that, and ideal gases with their full entropy. There's no tunnelling, and equivalent paths count once. Diffusion and a molecule's landing in its adsorbed state are assumed to have no barrier. An atom joins or leaves a solid, with no barrier, as a bare adatom. On a flat face a lone one usually lies well above the solid, so the last ligand may leave more easily at a real step or island. A metal atom can also do so with one of the face's O, as at a kink, and in a further run with one halogen. Either can give etching, which may or may not be real. Where DFT's layers of a compound film's own elements, or of Al or Zn, gather into islands, atoms also pass straight between those and the solids, which can speed etching as well as growth, though a step's values are a lone adatom's. Other atoms first have to leave theirs.", "simulation": "Our own mean-field rate equations, with 15 sites a nm² and nothing fitted to measurements, ran from the clean face for up to 100 cycles. Residues can go on building up for thousands, so even a growth that isn't marked as still changing may later fall, or stop. By-products never return, one with a metal, Si or B but no C or H leaves no faster than its vapour pressure in that functional allows (where it isn't also a reactant, and the calculated solids and 100 Pa of O2 can make it up; RPBE's is often many powers of ten above the others', and can give false etching), and the face keeps its structure. In a cycle, residues stay on top and block the face, and a solid that their chemical potentials favour is only noted. The precursor was also run by itself, on the steps that all its cycles on this face share, and once more with its metal's carbides, nitrides, oxides and phosphides free to grow and one atomic layer of the film within reach. Any carbon of its own can also become graphite, with no barrier, in a third such run, and in no other. In those three its own O, and its N except on a nitride, are crowded as its other fragments are. No other solid has a surface of its own, so the model can miss the growth of an oxide that ends a real window. The cycles ended sooner only where they repeated exactly, or were very slow to integrate. Any others are marked as still changing if their deposit varied by over 5% plus 0.005 atoms a nm² in the last 30, unless they swing. A swing's mean can depend on the time steps. Bare foreign adatoms that are under 1e-20 a site name no solid, unless the face also holds islands of them, or bare carbon chains.", "crowding": "A fragment's binding weakens as in DFT's layers of it, or of one with the same two or more atoms other than H, and steeply beyond the densest, which a small cell can make too sharp for a large ligand. Any other, and NH3, is raised by the layer's spreading pressure times its van der Waals footprint, and if it's volatile by at most its binding. Any attraction in DFT's layers is left out, unless single atoms gather into islands. A gas with a calculated vapour pressure counts as volatile above 1e-4 Pa, a sharp switch that can itself start or stop the growth. Only this cycle's own layers lend their curves, so another cycle on this face may crowd the same fragment differently. A molecule that may lie on top of the layer takes almost no room, so one that evaporates slowly can pile up past a layer. A metal complex's saddle is raised as its reactants are, and any other by the mean of its two sides. There are no hydrogen bonds between unlike species, so NH3 and H2O are hindered too much. In 5678 of our rev-vdW-DF2 calculations of a fragment or a saddle in a layer of another, made after this rule was chosen, the mean rise was 0.52 eV, and 0.80 eV by this rule, whose mean error was 0.50 eV (77% of the rises' mean size). 40% of those layers were of O, CO, Cl or F, and 75% on pure metals. A full layer can jam, since a step's products need their whole size in it, which can give a false lack of growth. Growth can be very sensitive to those sizes: making one residue 7% smaller cut one cycle's a hundredfold, and giving fragments that differ only in H their own sizes, in place of one, moved some onsets by over 200 K, in several functionals alike. The model also assumes that H crowds only H, that bare metal atoms crowd only each other, that a co-reactant's own O, N, halogen, Si, B, Al or Zn species crowd only each other (but for O beside a halide or oxide precursor), and that all the rest crowd each other. In DFT's layers those groups do crowd each other. The assumption stands in for a real layer's defects and for reactions on top of it, so the groups' amounts can add up to more than a real face holds. One further run has a single group."}, "checks_against_measurements": ["This model missed our pass mark against published processes (70% of each outcome right, and temperatures within 50 K, better than guessing their median and 75% in order). So did an earlier version, whose cases guided its changes. It ran at its own doses, on flat faces, and is fitted to no case, but wasn't built blind to any. Growth counted, self-limited or not, at any temperature that the paper tried, unless one foreign solid stayed favoured. The figures are rev-vdW-DF2's. Its new cases are too few for a pass. Of 6 processes that grew the metal, it grew it in 3, but all of those are just old cases with one more dose. In 6 that grew an oxide or a nitride, it grew no metal, but nothing else either. For 7 precursors, its temperatures of decomposition were a mean 219 K from the published ones (42% of the absolute temperature; +162 K with its sign), or 120 K (23%; +40 K) if their carbon can become graphite, against 85 K for guessing their median. Many of the published ones are only upper bounds, and one is disputed. On the old cases, which are no test of the changes, it grew the metal in 19 of the 24 that did (RPBE in 4, and rev-vdW-DF2 in 2 if every adsorbate crowds every other), and wrongly in 3 of the 11 that didn't. It was off by 78 K (16%; +58 K) in 18 lowest reported temperatures of growth, against 47 K for guessing, and by 267 K (50%; +255 K) in 8 of decomposition, or 126 K (24%; +37 K) with graphite, against 86 K. Temperatures outside 50 to 650 °C count as those ends, and without graphite 9 of the 15 precursors didn't decompose below 650 °C. Most of the processes that grew the metal burn the ligands of Ru, Rh or Ir, and none confirms the model's growth from a chloride, or of a silicide or an aluminide.", "Against the tabulated enthalpies of 26 whole reactions of 12 precursors (halides, carbonyls and RuO₄), for each molecule of precursor, the mean absolute error was 1.57 eV (47% of the mean size) in rev-vdW-DF2, 1.59 (47%) in r²SCAN+rVV10, 1.94 (57%) in optB88-vdW and 1.76 (52%) in RPBE. Every one was too far uphill in every method, so the methods' spread doesn't show this error. VASP repeated three of them in all but RPBE, and was a further 0.05 to 0.36 eV uphill (2% to 13% of the error). In rev-vdW-DF2, 93 differences between them of over 0.3 eV (5.1 on average) were 15% off, and 95% had the right sign. So rev-vdW-DF2 missed our pass mark (0.5 eV and 15%). For 3 that burn two precursors' ligands, the mean absolute error was 5.53 eV (8.9% of the mean size) in rev-vdW-DF2, 4.46 (7.1%) in r²SCAN+rVV10, 5.67 (9.1%) in optB88-vdW and 4.88 (7.8%) in RPBE. So rev-vdW-DF2 missed our pass mark (the same).", "Against 15 barriers of small molecules on Ru, Rh, Ir and NiAl, derived from measurements (three are those of functionals that match molecular beams, one of them RPBE), the mean absolute error was 0.41 eV (46% of the mean size) in rev-vdW-DF2, 0.50 (55%) in r²SCAN+rVV10, 0.35 (39%) in optB88-vdW and 0.16 (18%) in RPBE. On average rev-vdW-DF2 put the 7 from the gas 0.56 eV (77%) too low, the 5 splittings on the surface 0.29 eV (31%) too low and the 3 recombinations 0.28 eV (22%) too high. In rev-vdW-DF2, 29 differences between them of over 0.2 eV (0.87 on average) were 58% off, and 86% had the right sign. So rev-vdW-DF2 missed our pass mark (0.2 eV and 25%, with differences under 50% off and 85% right in sign). RPBE met it. Trends between faces are barely tested. No measured case had a halogen, a precursor or a large ligand, or was on Mo or a silicide.", "Against 9 binding energies of H, O and small molecules on Ru, Rh and Ir, derived from measurements, the mean absolute error was 0.33 eV (29% of the mean size) in rev-vdW-DF2, 0.49 (43%) in r²SCAN+rVV10, 0.33 (29%) in optB88-vdW and 0.29 (25%) in RPBE. In rev-vdW-DF2, all of them were too strong. RPBE's error is mostly that of NH₃ and two alkanes, which it binds too weakly or not at all. In rev-vdW-DF2, 7 differences between them of over 0.2 eV (0.61 on average) were 25% off, and 100% had the right sign. So rev-vdW-DF2 missed our pass mark (0.2 eV and 25%, with differences under 50% off and 85% right in sign). Trends between faces are barely tested. No measured case had a halogen, a precursor or a large ligand, or was on Mo or a compound."], "this_network": {"fragments": 37, "steps": {"with a saddle": 55, "with no saddle on their lowest proposed path": 2, "with an estimated top": 1}, "layers": 10}, "how_steps_are_given": "Each functional's list is the reaction energy and the barrier (electronic, in eV), and log10 of the rate constant per second at 200, 300 and 400 °C. All are for the bare face, and count from reactants that lie apart, so crowding changes them. A rate is the constant times each reactant's coverage, and a landing's is for one site at its dose's pressure. The bonds and the prefactor are rev-vdW-DF2's, and the prefactor goes with the electronic barrier at 300 °C. The lists of fastest steps rank only scissions, chosen transfers and desorption, and not additions or most other reverse steps, which may be faster.", "cycle": {"simulation": "rev-vdW-DF2's at 75 °C", "outcome": "unlimited growth", "its last cycle's balance for each Ru atom, to two figures, without traces but with side reactions, which an endless supply of gas can make huge": "0.33 Ru3(CO)12(g) → Ru(s) + 4 CO(g)", "route": "One closed route along that cycle's net flows, for one unit of Ru. Others run beside it, so its net reaction needn't be the balance. On balance this route takes up no H2.", "net": {"reaction": "1/3 Ru3(CO)12(g) → Ru(s) + 4 CO(g)", "electronic energy, and free energy at 200, 300 and 400 °C with each gas at 1 bar, in eV": {"rev-vdW-DF2": [3.2, 0.4, -0.13, -0.66], "r²SCAN+rVV10": [3.44, 0.64, 0.11, -0.41], "optB88-vdW": [3.18, 0.38, -0.15, -0.68], "RPBE": [2.75, -0.05, -0.58, -1.11]}, "agreement": "The functionals disagree on the sign at 300 °C, where they differ by up to 0.69 eV, or 285% of its mean size.", "by_other_methods": {"about": "Enthalpy at 298 K, partly from measurement. The gases and the solid's free atoms are in each method, in Gaussians, with rev-vdW-DF2's vibrations. The atoms condense by their elements' measured enthalpies of sublimation (CRC Handbook, 2000), and a compound forms from its elements in rev-vdW-DF2. It has no spin–orbit coupling, whose lowering of a heavy atom would put deposition further downhill. No rate or simulation uses it. Against the tabulated enthalpies of 12 reductions of gaseous halides and oxides by H₂, the mean absolute error was 0.46 eV (20% of the mean size) in ωB97M-V, 0.55 (23%) in ωB97M(2) and 0.35 (15%) in CCSD(T). So ωB97M-V missed our pass mark (0.5 eV and 15%). On the 26 reactions by which the slabs' methods were checked, the mean absolute error was 0.72 eV (21% of the mean size) in ωB97M-V, 0.85 (25%) in ωB97M(2) and 0.32 (9.4%) in CCSD(T). On the 3 that burn ligands, the mean absolute error was 1.68 eV (2.7% of the mean size) in ωB97M-V, 1.68 (2.7%) in ωB97M(2) and 0.32 (2.1%) in CCSD(T) (on the 1 that gave a value). No scored case had Rh or Ir.", "enthalpy_at_25_°C_eV": {"ωB97M-V": 1.38, "ωB97M(2)": 2.49}}}, "doses": [{"dose": "Ru3(CO)12", "sum": "1/3 Ru3(CO)12(g) + 4 CO* → Ru(CO)4* + 4 CO(g)", "steps": [{"step": "Ru3(CO)12(g) → 3 Ru(CO)4*", "times": "1/3", "rev-vdW-DF2": [-8.9, 0.0, 3.5, 3.4, 1.7], "r²SCAN+rVV10": [-10.4, 0.0, 3.5, 3.5, 3.3], "optB88-vdW": [-8.04, 0.0, 3.5, 3.4, 1.8], "RPBE": [-4.17, 0.0, -3.2, -6.9, -9.4]}, {"step": "CO* → CO(g)", "times": "4", "rev-vdW-DF2": [2.03, 2.03, -5.3, -1.7, 0.8], "r²SCAN+rVV10": [2.22, 2.22, -7.3, -3.4, -0.6], "optB88-vdW": [1.99, 1.99, -4.8, -1.3, 1.1], "RPBE": [1.65, 1.65, -1.2, 1.7, 3.7], "log10_prefactor": 16.2}]}, {"dose": "H2", "sum": "Ru(CO)4* → Ru(s) + 4 CO*", "steps": [{"step": "Ru(CO)4* → Ru(CO)3* + CO*", "rev-vdW-DF2": [-0.49, 0.24, 11.0, 11.5, 11.9], "r²SCAN+rVV10": [-0.46, 0.36, 9.8, 10.5, 11.0], "optB88-vdW": [-0.59, 0.1, 12.5, 12.8, 12.9], "RPBE": [-0.72, 0.0, 13.0, 13.1, 13.1], "bonds_at_the_saddle": "Ru–O 2.75 Å", "log10_prefactor": 13.6}, {"step": "Ru(CO)3* → Ru(CO)2* + CO*", "note": "Its top isn't a converged saddle, but is held where a learned potential's was.", "rev-vdW-DF2": [-0.11, 0.21, 11.0, 11.3, 11.6], "r²SCAN+rVV10": [-0.18, 0.24, 10.7, 11.1, 11.4], "optB88-vdW": [-0.08, 0.23, 10.8, 11.2, 11.5], "RPBE": [-0.05, 0.26, 10.4, 10.9, 11.2], "log10_prefactor": 13.2}, {"step": "Ru(CO)2* → Ru(CO)* + CO*", "rev-vdW-DF2": [0.18, 0.41, 9.1, 9.9, 10.5], "r²SCAN+rVV10": [0.25, 0.51, 8.0, 9.0, 9.7], "optB88-vdW": [0.07, 0.33, 10.0, 10.6, 11.1], "RPBE": [-0.23, 0.13, 12.1, 12.4, 12.6], "bonds_at_the_saddle": "Ru–O 3.27 Å", "log10_prefactor": 13.5}, {"step": "Ru(CO)* → Ru* + CO*", "rev-vdW-DF2": [-0.19, 0.27, 10.0, 10.5, 10.9], "r²SCAN+rVV10": [-0.21, 0.27, 9.9, 10.5, 10.8], "optB88-vdW": [-0.22, 0.26, 10.1, 10.5, 10.9], "RPBE": [-0.22, 0.31, 9.6, 10.2, 10.6], "bonds_at_the_saddle": "Ru–C 2.84 Å", "log10_prefactor": 12.9}, {"step": "Ru* → Ru(s)", "reaction_energy_eV": {"rev-vdW-DF2": -1.34, "r²SCAN+rVV10": -1.37, "optB88-vdW": -1.26, "RPBE": -1.24}}]}]}, "competing_reactions": {"fastest_steps_of_each_reactant_and_ligand": {"Ru(CO)4*": [{"step": "Ru(CO)4* → Ru(CO)3* + CO*", "values": "as above"}, {"step": "Ru(CO)4* → Ru(CO)4(g)", "rev-vdW-DF2": [4.19, 4.19, -25.0, -17.3, -11.9], "r²SCAN+rVV10": [4.85, 4.85, -32.2, -23.2, -16.9], "optB88-vdW": [3.91, 3.91, -22.1, -14.8, -9.8], "RPBE": [2.11, 2.11, -3.0, 1.0, 3.7], "log10_prefactor": 19.5}], "H2*": [{"step": "H2* → 2 H*", "rev-vdW-DF2": [-0.71, 0.04, 13.0, 13.1, 13.1], "r²SCAN+rVV10": [-0.77, 0.02, 13.0, 13.1, 13.1], "optB88-vdW": [-0.67, 0.05, 13.0, 13.1, 13.1], "RPBE": [-0.66, 0.04, 13.0, 13.1, 13.1], "bonds_at_the_saddle": "H–H 1.18 Å", "log10_prefactor": 13.4}, {"step": "H2* → H2(g)", "rev-vdW-DF2": [0.52, 0.52, 9.1, 9.9, 10.5], "r²SCAN+rVV10": [0.69, 0.69, 7.3, 8.5, 9.3], "optB88-vdW": [0.44, 0.44, 9.9, 10.6, 11.1], "RPBE": [0.28, 0.28, 11.6, 12.0, 12.3], "log10_prefactor": 14.5}], "CO*": [{"step": "CO* → CO(g)", "values": "as above"}, {"step": "CO* → C* + O*", "rev-vdW-DF2": [-0.25, 2.03, -8.7, -5.1, -2.5], "r²SCAN+rVV10": [-0.44, 2.07, -9.1, -5.4, -2.8], "optB88-vdW": [-0.18, 2.13, -9.8, -5.9, -3.2], "RPBE": [0.21, 2.42, -12.9, -8.5, -5.4], "bonds_at_the_saddle": "C–O 1.77 Å", "log10_prefactor": 12.8}]}, "the_precursor_alone": {"about": "One dose and purge of the precursor on the clean face at 400 °C, in rev-vdW-DF2's simulation.", "gases_given_off_less_taken_up_per_nm2": {"CO(g)": 560000, "Ru(CO)4(g)": -140000, "Ru3(CO)12(g)": -1600}, "left_on_each_nm2": {}, "one_of_its_routes": "Ru(CO)4(g) → Ru(s) + 4 CO(g)", "steps": [{"step": "Ru(CO)4(g) → Ru(CO)4*", "rev-vdW-DF2": [-4.19, 0.0, 0.7, 2.8, 3.7], "r²SCAN+rVV10": [-4.85, 0.0, -1.1, 1.3, 2.9], "optB88-vdW": [-3.91, 0.0, 0.6, 2.7, 3.7], "RPBE": [-2.11, 0.0, 3.7, 3.7, 3.7]}, {"step": "Ru(CO)4* → Ru(CO)3* + CO*", "values": "as above"}, {"step": "Ru(CO)3* → Ru(CO)2* + CO*", "values": "as above"}, {"step": "Ru(CO)2* → Ru(CO)* + CO*", "values": "as above"}, {"step": "Ru(CO)* → Ru* + CO*", "values": "as above"}, {"step": "CO* → CO(g)", "times": "4", "values": "as above"}, {"step": "Ru* → Ru(s)", "values": "as above"}]}, "by_thermodynamics": {"about": "Each reactant's most favourable overall reaction by itself or with the film, whatever its rate, among the calculated solids and this network's gases, by rev-vdW-DF2's free energy at 300 °C.", "Ru3(CO)12": {"reaction": "Ru3(CO)12(g) → 3 Ru(s) + 6 C(s) + 6 CO2(g)", "electronic energy, and free energy at 200, 300 and 400 °C with each gas at 1 bar, in eV": {"rev-vdW-DF2": [-5.62, -7.98, -8.47, -8.93], "r²SCAN+rVV10": [-5.62, -7.99, -8.47, -8.94], "optB88-vdW": [-5.04, -7.4, -7.89, -8.35], "RPBE": [-4.58, -6.95, -7.43, -7.9]}, "agreement": "The functionals agree on the sign at 300 °C, where they differ by up to 1.04 eV, or 13% of its mean size."}, "H2": "none"}, "decomposition_in_the_gas": {"method": "Single points in Gaussian bases in our DFT code, on PBE0-D3(BJ) structures, for the single steps that a search with the learned potential OrbMol-v2 found likeliest. Saddles have transition-state theory's rates, and bonds that break without one a ceiling, from rejoining at every collision. The rates are for 10 Pa of the vapour in 100 Pa of N2, and are forward ones alone, so less is lost where the products rejoin. Surfaces, chains and routes of several steps aren't counted, and can be far faster. Against 5 measured rates of silanes' and aluminium alkyls' eliminations at high pressure, the rates were off by a mean factor of 18.1 in ωB97M-V, 19.8 in PBE0-D3(BJ) and 86.0 in r²SCAN-D4. As free-energy barriers, in ωB97M-V, 8 differences between them of over 0.2 eV (0.68 on average) were 29% off, and 100% had the right sign. So ωB97M-V missed our pass mark (tenfold, with differences under 50% off and 85% right in sign). No transition metal's rate was checked, nor the slowing at low pressure. These rates aren't in the simulation.", "Ru3(CO)12": {"fastest_at_400_°C": "Ru(CO)4 → Ru(CO)3 + CO", "log10 of a ceiling on the calculated channels' forward rate per second at 200, 300 and 400 °C": {"ωB97M-V": [-1.8, 1.8, 3.9], "PBE0-D3(BJ)": [0.5, 3.7, 4.4], "r²SCAN-D4": [1.1, 4.1, 5.3], "ωB97M(2)": [-1.0, 2.4, 4.8]}, "notes_on_the_results": {"doubts": ["The splitting of Ru3(CO)12 isn't counted as decomposition. In ωB97M-V, under 0.1% of the formula units in 10 Pa are single Ru(CO)4 at 100 °C, and 94.7% at 400 °C. The total lacks their reactions with each other, and the oligomers' own channels, but for a neutral ligand's loss."]}}, "H2": {"fastest_at_400_°C": "H2 → 2 H", "log10 of a ceiling on the calculated channels' forward rate per second at 200, 300 and 400 °C": {"ωB97M-V": [-39.8, -31.6, -25.8], "PBE0-D3(BJ)": [-38.0, -30.1, -24.5], "r²SCAN-D4": [-39.4, -31.3, -25.6], "ωB97M(2)": [-39.8, -31.6, -25.8], "CCSD(T)": [-40.2, -31.9, -26.1]}}}}, "simulated_growth": {"about": "Simulated every 25 °C. Growth is the metal's atoms a nm² in the last cycle, and counts from 0.15. It's unlimited, as in chemical vapour deposition, if it's over 30 or if a dose of the precursor by itself still deposits over a quarter as much after 200 to 1,900 s of it, on the shared steps, which lack any traps or routes that this cycle's add. That deposit may then still be changing, by tenfold or more. What one reactant deposits otherwise is named at about that share, and etching is a net loss of the metal. Such rates assume an endless supply of gas. Self-limited growth needn't be saturated, since the cycle may clear the residues that stop a reactant by itself. A window is where growth is self-limited, the metal's share of the deposit is within 9 at.% of the film's, the precursor doesn't go on depositing with its residues, and no foreign solid is named. One is named only if it's favoured at the end of every dose (in unlimited growth, of the precursor's), among the elements and the incomplete set of compounds, nearly all binary, that were calculated. The face also has to hold over one atom a nm² of each of its foreign elements, even if only in whole ligands, so a solid may be favoured within a window too. Of several, the one that gains most for each of its atoms is named, though another may be more stable. All four functionals put every checked deposition from a halide, a carbonyl or RuO4 too far uphill, by about half of its enthalpy's mean size, so a lack of growth, or etching, may be false even where they agree.", "doubt": "The precursor's carbon has no sink in the model's main runs, so any that stays shuts the face, and limits the growth by assumption. A lack of deposition by the precursor alone, or a window's upper end, is therefore no sign that it's stable. In the other limit, if its carbon can also become graphite with no barrier, which may be too easy, the precursor alone first goes on depositing at 100 °C in rev-vdW-DF2. Only bare C atoms and chains become graphite, so any other fragments can jam the face, and delay that by over 100 K.", "rev-vdW-DF2": {"outcomes": {"50 °C": "no growth of Ru", "75 to 200 °C": "unlimited growth", "225 to 650 °C": "unlimited growth, with solid C favoured"}, "°C": [100, 150, 200, 250, 300, 350, 400], "Ru in a cycle": [1.7, 39, 1200, 18000, 160000, 190000, 140000], "Ru from the precursor alone, with no sink for its carbon": [1.7, 39, 1200, 18000, 160000, 190000, 140000], "Ru from the precursor alone, if its residues can form solids, and its carbon graphite, with no barrier": [1.7, 39, 1200, 18000, 160000, 190000, 140000], "C left in broken ligands by its first dose": [0, 0, 0, 0, 0, 0, 0], "at_50_°C_where_the_cycles_give_no_growth": {"left_on_each_nm2": {"H*": 9.5, "CO*": 5.3, "Ru(CO)4*": 1.8}, "most_limiting_step": "CO* → CO(g), in the dose and purge of Ru3(CO)12. Its barrier on the bare face is 2.03 eV. Made ten times faster both ways, it raises the growth a few cycles later from 0.013 to 0.066, the most of 4 tried that pile up no residue. Over the last 20 of 200 more cycles the mean growth is 0.079 with that haste, and 0.013 without."}}, "r²SCAN+rVV10": {"outcomes": {"50 to 100 °C": "no growth of Ru", "125 °C": "unlimited growth", "150 to 650 °C": "unlimited growth, with solid C favoured"}, "°C": [100, 150, 200, 250, 300, 350, 400], "Ru in a cycle": [0.15, 4.5, 86, 1800, 22000, 170000, 220000], "Ru from the precursor alone, with no sink for its carbon": [0.059, 4.5, 86, 1800, 22000, 170000, 220000], "Ru from the precursor alone, if its residues can form solids, and its carbon graphite, with no barrier": [0.059, 4.5, 86, 1800, 22000, 170000, 220000], "C left in broken ligands by its first dose": [0, 0, 0, 0, 0, 0, 0.009], "at_100_°C_where_the_cycles_give_no_growth": {"left_on_each_nm2": {"H*": 9.8, "Ru(CO)4*": 2.9, "CO*": 1.2}, "most_limiting_step": "CO* → CO(g), in the dose and purge of Ru3(CO)12. Its barrier on the bare face is 2.22 eV. Made ten times faster both ways, it raises the growth a few cycles later from 0.15 to 1, the most of 3 tried that pile up no residue. Over the last 20 of 200 more cycles the mean growth is 1 with that haste, and 0.15 without."}}, "optB88-vdW": {"outcomes": {"50 °C": "no growth of Ru", "75 to 200 °C": "unlimited growth", "225 to 650 °C": "unlimited growth, with solid C favoured"}, "°C": [100, 150, 200, 250, 300, 350, 400], "Ru in a cycle": [2.2, 130, 3200, 42000, 250000, 200000, 140000], "Ru from the precursor alone, with no sink for its carbon": [2.2, 130, 3200, 42000, 250000, 200000, 140000], "Ru from the precursor alone, if its residues can form solids, and its carbon graphite, with no barrier": [2.2, 130, 3200, 42000, 250000, 200000, 140000], "C left in broken ligands by its first dose": [0, 0, 0, 0, 0, 0, 0], "at_50_°C_where_the_cycles_give_no_growth": {"left_on_each_nm2": {"CO*": 12, "H*": 3.9}, "most_limiting_step": "CO* → CO(g), in the dose and purge of Ru3(CO)12. Its barrier on the bare face is 1.99 eV. Made ten times faster both ways, it raises the growth a few cycles later from 0.038 to 0.22, the most of 3 tried that pile up no residue. Over the last 20 of 200 more cycles the mean growth is 0.22 with that haste, and 0.038 without."}}, "RPBE": {"outcomes": {"50 to 650 °C": "unlimited growth"}, "°C": [100, 150, 200, 250, 300, 350, 400], "Ru in a cycle": [1200, 21000, 140000, 160000, 150000, 140000, 140000], "Ru from the precursor alone, with no sink for its carbon": [1200, 21000, 140000, 160000, 150000, 140000, 140000], "Ru from the precursor alone, if its residues can form solids, and its carbon graphite, with no barrier": [1200, 21000, 140000, 160000, 150000, 140000, 140000], "C left in broken ligands by its first dose": [0, 0, 0, 0, 0, 0, 0]}, "rev-vdW-DF2, if every adsorbate crowds every other": {"50 °C": "no growth of Ru", "75 to 225 °C": "unlimited growth", "250 to 650 °C": "unlimited growth, with solid C favoured"}}, "one_simulated_cycle": {"about": "Cycle 28 of rev-vdW-DF2's simulation at 75 °C, on each nm². Only the largest amounts are given.", "doses": [{"dose": "Ru3(CO)12", "gases_given_off_less_taken_up": {"CO(g)": 1.4, "H2(g)": 0.68, "Ru3(CO)12(g)": -0.12}, "left_after_its_purge": {"CO*": 11, "H*": 4.0, "Ru(CO)4*": 0.3}}, {"dose": "H2", "gases_given_off_less_taken_up": {"H2(g)": -0.68, "CO(g)": 0.047}, "left_after_its_purge": {"CO*": 12, "H*": 5.3}}]}, "simulated_window_up_to_400_°C": {"rev-vdW-DF2": "none", "r²SCAN+rVV10": "none", "optB88-vdW": "none", "RPBE": "none", "agreement": "No functional has one.", "rev-vdW-DF2, if every adsorbate crowds every other": "none"}}